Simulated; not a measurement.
{"molecule": "RuHCl2", "what": "How dichlorohydridoruthenium ionises, takes up an electron and breaks into ions, in the gas", "formula": "HCl2Ru", "about": "Each species is calculated as one molecule in vacuum, in its lowest form found. Molecules are chosen to fill series, and some have never been made.", "series": ["The ions of MHCl2, in the gas", "The ions of RuCl2X, in the gas", "The ions of RuHₙCl2, in the gas", "The ions of RuH₃₋ₙClₙ, in the gas", "The ions of RuHClₙ, in the gas", "Ions by the loss of H from MHCl2, in the gas", "Ions by the loss of X from RuCl2X, in the gas", "Ions by the loss of H from RuH₃₋ₙClₙ, in the gas", "Ions by the loss of H from RuHClₙ, in the gas", "Ions by the loss of Cl from MHCl2, in the gas", "Ions by the loss of Cl from RuCl2X, in the gas", "Ions by the loss of Cl from RuHₙCl2, in the gas", "Ions by the loss of Cl from RuH₃₋ₙClₙ, in the gas", "Ions by the loss of Cl from RuHClₙ, in the gas"], "method": {"program": "PySCF 2.15.1, with density fitting. Our own code converges most of its orbitals, by direct minimisation, moves the atoms, and does some of its sums in a faster order.", "structures": "Relaxed in ωB97X-D3(BJ) and def2-TZVP (def2-SVP on C and H past 12 atoms), with core potentials beyond Kr, and with diffuse s and p functions for an anion. Differences of its forces gave the harmonic vibrations. Hirshfeld's charges and spins rest on spherical, spin-restricted Hartree–Fock atoms in their ground configurations, with fractional fillings.", "search": "A neutral's shapes, conformers and spins were searched with the learned potential OrbMol-v2, and then with DFT. Each ion was relaxed in its likely spins, first in def2-SVP, from the neutral's structure, from forms that the potential proposed and, with up to 8 atoms, from stretched and bent ones. It's the lowest form that any start reached, even if its bonds changed. Other isomers weren't searched for, and may lie lower.", "energies": "Differences of single points on those structures, with all electrons and scalar relativity (X2C), in x2c-TZVPPall with diffuse s, p and d functions (on H, x2c-TZVPall with a diffuse s). Each electronic state is the lowest found in ωB97X-D3(BJ), and the other methods start from it. Open shells are unrestricted, and so is a singlet where that was found to lower it. The main method is ωB97M-V, whose VV10 term is added after convergence, and B2GP-PLYP is a double hybrid. Each species has the spin that is lowest in ωB97M-V, unless all three other functionals put another lower. PBE0, and r²SCAN more so, tend to spread a hole or an extra electron too widely, which makes such ions too stable. An anion counts only if it holds its electron, in ωB97M-V and at its own structure, since the energy of one that doesn't depends on the basis.", "CCSD(T)": "On BHandHLYP's determinant of the same state, in x2c-QZVPPall with diffuse s to f functions (on H, x2c-TZVPPall with diffuse s and p). The empty orbitals are cut to the natural ones with fillings over about 10⁻⁴, and MP2 adds the rest. The valence is correlated, with the outer core of groups 1 to 12 and the filled d shell of groups 13 and 14. It isn't extrapolated to a complete basis.", "shared_terms": "Every method's value includes the same spin–orbit shift, from two-component X2C with Boettger's screening, in a split-valence basis, with 30% exact and 70% non-collinear Slater exchange, whose spin part is scaled where a transition metal's spin would otherwise change. In tests that scaling itself lowered a state by up to 0.14 eV (2% of an ionisation energy), and which states had it isn't recorded. The shift can also miss much of a degenerate level's lowering, which matters most in small radicals of heavy metals. Adiabatic values and thresholds are for 0 K, with the same unscaled zero-point energies. Vertical ones have none. An affinity is positive where the anion lies below the neutral.", "neutrals_whose_search_was_refined_in_PBE0-D3(BJ)_in_dft": ["RuHCl2", "RuCl2"]}, "checks_against_measurements": ["On 24 measured vertical ionisation energies of transition metals' compounds (d⁰ and d¹⁰ halides and oxides, metallocenes and two carbonyls), ωB97M-V is off by a mean of 0.22 eV (2.3%), which passes the limit of 5% that was set beforehand, as do its trends. It had no case like this one, so this counts as unchecked.", "On 23 measured adiabatic ionisation energies of transition metals' compounds (small oxides, carbonyls, Cp compounds and three monofluorides), ωB97M-V is off by a mean of 0.22 eV (2.9%), which passes the limit of 5% that was set beforehand, as do its trends. It had no case like this one, so this counts as unchecked.", "On 36 measured adiabatic electron affinities of transition metals' compounds (mostly oxides and carbonyls, with only two halides), ωB97M-V is off by a mean of 0.20 eV (9.8%), which passes the limit of 12% that was set beforehand, as do its trends. It had no case like this one, so this counts as unchecked.", "On 14 measured vertical detachment energies (two thirds of them of metal halides' closed-shell anions), ωB97M-V is off by a mean of 0.13 eV (2.7%), but that is too few to judge. It gave no value for 1 more. Its mean signed error is -2.0%, and its largest is 0.22 eV. Its differences between related molecules are 17% off, and 5 of the 5 that are clearly not zero have the right sign. The other methods' mean errors are PBE0-D3(BJ) 11.1% on 14, r²SCAN-D4 15.0% on 14, B2GP-PLYP-D3(BJ) 5.4% on 14, CCSD(T) 1.2% on 14.", "On 16 measured thresholds of dissociative ionisation (of halomethanes, three hydrides and three carbonyls), ωB97M-V is off by a mean of 0.25 eV (2.1%), which passes the limit of 3% that was set beforehand, as do its trends. It had no case like this one, so this counts as unchecked.", "Vertical affinities and the other thresholds have no check of their own."], "check_of_the_search": "120 of these molecules, of up to 25 atoms, were drawn at random and calculated again from other starts, with twice the search. Of 63 main-group ones, 59 kept their ionisation energies and adiabatic affinity within 0.05 eV (about 0.5% of an ionisation energy), and in 1 a value changed by over 0.2 eV or only one search found the ion. Of 57 with a transition metal, 54 kept their ionisation energies and adiabatic affinity within 0.05 eV (about 0.5% of an ionisation energy), and in none a value changed by over 0.2 eV or only one search found the ion.", "check_in_a_second_code": "Psi4 1.11 repeated ωB97M-V's single points for 56 small molecules drawn at random, from its own first guess and with no search for the electronic state. Of 99 adiabatic ionisation energies and affinities, 88 agree within 0.02 eV (about 0.2% of an ionisation energy, or 1% of an affinity), and 9 differ by over 0.1 eV. In 8 of those Psi4's total energies are the higher, as they would be if it stopped in a higher state. The median difference is 0.3 meV. ", "doubts": ["Some of these results are doubtful; see the notes after them."], "ionisation": {"vertical_ionisation_energy": {"eV": {"ωB97M-V": 10.17, "PBE0-D3(BJ)": 9.88, "r²SCAN-D4": 9.66, "B2GP-PLYP-D3(BJ)": 9.91, "CCSD(T)": 9.97}, "agreement": "They agree on its sign, and span 0.51 eV (5% of ωB97M-V's).", "of_which_eV": {"spin–orbit": 0.0}}, "adiabatic_ionisation_energy": {"eV": {"ωB97M-V": 9.77, "PBE0-D3(BJ)": 9.65, "r²SCAN-D4": 9.45, "B2GP-PLYP-D3(BJ)": 9.54, "CCSD(T)": 9.71}, "agreement": "They agree on its sign, and span 0.32 eV (3% of ωB97M-V's).", "of_which_eV": {"zero-point": 0.04, "spin–orbit": -0.02}}, "the_ion's_relaxation_from_the_neutral's_structure_in_ωB97M-V_eV": -0.42, "the_orbital_that_is_emptied_in_ωB97M-V": {"percent_on": {"Ru 4d": 99}, "rms_radius_Å": 1.0, "without_that_electron_it_is_a": "quintet"}}, "attachment": {"vertical_electron_affinity": {"eV": {"ωB97M-V": 2.5, "PBE0-D3(BJ)": 2.28, "r²SCAN-D4": 2.21, "B2GP-PLYP-D3(BJ)": 2.37, "CCSD(T)": 2.38}, "agreement": "They agree on its sign, and span 0.29 eV (12% of ωB97M-V's).", "of_which_eV": {"spin–orbit": 0.02}}, "adiabatic_electron_affinity": {"eV": {"ωB97M-V": 2.7, "PBE0-D3(BJ)": 2.43, "r²SCAN-D4": 2.33, "B2GP-PLYP-D3(BJ)": 2.53, "CCSD(T)": 2.53}, "agreement": "They agree on its sign, and span 0.37 eV (14% of ωB97M-V's).", "of_which_eV": {"zero-point": 0.02, "spin–orbit": 0.02}}, "anion's_vertical_detachment_energy": {"eV": {"ωB97M-V": 2.85, "PBE0-D3(BJ)": 2.6, "r²SCAN-D4": 2.49, "B2GP-PLYP-D3(BJ)": 2.71, "CCSD(T)": 2.69}, "agreement": "They agree on its sign, and span 0.36 eV (13% of ωB97M-V's).", "of_which_eV": {"spin–orbit": 0.02}}, "the_ion's_relaxation_from_the_neutral's_structure_in_ωB97M-V_eV": -0.18, "the_extra_electron's_orbital_in_the_relaxed_anion_in_ωB97M-V": {"percent_on": {"Ru 4d": 79, "Cl 3p": 12, "Ru 5s": 8}, "rms_radius_Å": 1.4, "without_that_electron_it_is_a": "quartet"}}, "breaking": {"a_threshold_is": "The least energy that an electron has to bring, for two parts at rest in their lowest forms. An ion can appear later than that, since no barrier or rate of breaking is calculated, and attachment happens only at the molecule's resonances, which aren't calculated either. A negative threshold means that the step gives out energy. To break a bond into neutrals or an ion pair, an electron usually has to excite the molecule first, which can take several eV more than the energy given. Only the breaks that are listed were calculated, and another, such as one within a ligand or the loss of H2 or HX, may need less.", "breaks": [{"parts": [{"species": "RuCl2", "name": "ruthenium dichloride", "spins": {"RuCl2": "quintet", "RuCl2⁺": "quartet", "RuCl2⁻": "quartet"}, "in_ωB97M-V_eV": {"adiabatic ionisation energy": 9.78, "adiabatic electron affinity": 2.74}}, {"species": "H", "name": "hydrogen atom", "spins": {"H": "doublet", "H⁺": "singlet", "H⁻": "singlet"}, "in_ωB97M-V_eV": {"adiabatic ionisation energy": 13.45, "adiabatic electron affinity": 0.76}}], "thresholds": [{"bond dissociation energy at 0 K": "RuHCl2 → RuCl2 + H", "eV": {"ωB97M-V": 2.25, "PBE0-D3(BJ)": 2.24, "r²SCAN-D4": 2.45, "B2GP-PLYP-D3(BJ)": 2.22, "CCSD(T)": 2.29}, "agreement": "They agree on its sign, and span 0.23 eV (10% of ωB97M-V's).", "of_which_eV": {"zero-point": -0.18, "spin–orbit": -0.03}}, {"dissociative ionisation": "e⁻ + RuHCl2 → RuCl2⁺ + H + 2 e⁻", "eV": {"ωB97M-V": 12.02, "PBE0-D3(BJ)": 11.89, "r²SCAN-D4": 11.88, "B2GP-PLYP-D3(BJ)": 11.87, "CCSD(T)": 12.07}, "agreement": "They agree on its sign, and span 0.20 eV (2% of ωB97M-V's).", "of_which_eV": {"zero-point": -0.17, "spin–orbit": -0.12}, "dissociation_energy_of_RuHCl2⁺_into_these_in_ωB97M-V_eV": 2.26}, {"dissociative ionisation": "e⁻ + RuHCl2 → RuCl2 + H⁺ + 2 e⁻", "eV": {"ωB97M-V": 15.7, "PBE0-D3(BJ)": 15.88, "r²SCAN-D4": 16.06, "B2GP-PLYP-D3(BJ)": 15.8, "CCSD(T)": 15.89}, "agreement": "They agree on its sign, and span 0.36 eV (2% of ωB97M-V's).", "of_which_eV": {"zero-point": -0.18, "spin–orbit": -0.03}, "dissociation_energy_of_RuHCl2⁺_into_these_in_ωB97M-V_eV": 5.93}, {"dissociative attachment": "e⁻ + RuHCl2 → RuCl2⁻ + H", "eV": {"ωB97M-V": -0.49, "PBE0-D3(BJ)": -0.24, "r²SCAN-D4": -0.02, "B2GP-PLYP-D3(BJ)": -0.45, "CCSD(T)": -0.36}, "agreement": "They leave its sign open, as one is within 0.05 eV of zero, and span 0.47 eV (96% of ωB97M-V's).", "of_which_eV": {"zero-point": -0.19, "spin–orbit": -0.03}, "dissociation_energy_of_RuHCl2⁻_into_these_in_ωB97M-V_eV": 2.21}, {"dissociative attachment": "e⁻ + RuHCl2 → RuCl2 + H⁻", "eV": {"ωB97M-V": 1.48, "PBE0-D3(BJ)": 1.66, "r²SCAN-D4": 1.77, "B2GP-PLYP-D3(BJ)": 1.72, "CCSD(T)": 1.57}, "agreement": "They agree on its sign, and span 0.29 eV (20% of ωB97M-V's).", "of_which_eV": {"zero-point": -0.18, "spin–orbit": -0.03}, "dissociation_energy_of_RuHCl2⁻_into_these_in_ωB97M-V_eV": 4.19}, {"ion pair": "e⁻ + RuHCl2 → RuCl2⁺ + H⁻ + e⁻", "eV": {"ωB97M-V": 11.26, "PBE0-D3(BJ)": 11.31, "r²SCAN-D4": 11.2, "B2GP-PLYP-D3(BJ)": 11.36, "CCSD(T)": 11.35}, "agreement": "They agree on its sign, and span 0.16 eV (1% of ωB97M-V's).", "of_which_eV": {"zero-point": -0.17, "spin–orbit": -0.12}}]}, {"parts": [{"species": "RuHCl", "name": "chlorohydridoruthenium", "spins": {"RuHCl": "quintet", "RuHCl⁺": "quartet", "RuHCl⁻": "quartet"}, "in_ωB97M-V_eV": {"adiabatic ionisation energy": 8.48, "adiabatic electron affinity": 2.36}}, {"species": "Cl", "name": "chlorine atom", "spins": {"Cl": "doublet", "Cl⁺": "triplet", "Cl⁻": "singlet"}, "in_ωB97M-V_eV": {"adiabatic ionisation energy": 12.99, "adiabatic electron affinity": 3.59}}], "thresholds": [{"bond dissociation energy at 0 K": "RuHCl2 → RuHCl + Cl", "eV": {"ωB97M-V": 3.81, "PBE0-D3(BJ)": 3.88, "r²SCAN-D4": 4.1, "B2GP-PLYP-D3(BJ)": 3.84, "CCSD(T)": 3.82}, "agreement": "They agree on its sign, and span 0.29 eV (8% of ωB97M-V's).", "of_which_eV": {"zero-point": -0.08, "spin–orbit": -0.06}}, {"dissociative ionisation": "e⁻ + RuHCl2 → RuHCl⁺ + Cl + 2 e⁻", "eV": {"ωB97M-V": 12.29, "PBE0-D3(BJ)": 12.32, "r²SCAN-D4": 12.45, "B2GP-PLYP-D3(BJ)": 12.28, "CCSD(T)": 12.31}, "agreement": "They agree on its sign, and span 0.17 eV (1% of ωB97M-V's).", "of_which_eV": {"zero-point": -0.03, "spin–orbit": -0.04}, "dissociation_energy_of_RuHCl2⁺_into_these_in_ωB97M-V_eV": 2.52}, {"dissociative ionisation": "e⁻ + RuHCl2 → RuHCl + Cl⁺ + 2 e⁻", "eV": {"ωB97M-V": 16.8, "PBE0-D3(BJ)": 16.86, "r²SCAN-D4": 17.12, "B2GP-PLYP-D3(BJ)": 16.73, "CCSD(T)": 16.72}, "agreement": "They agree on its sign, and span 0.40 eV (2% of ωB97M-V's).", "of_which_eV": {"zero-point": -0.08, "spin–orbit": -0.04}, "dissociation_energy_of_RuHCl2⁺_into_these_in_ωB97M-V_eV": 7.03}, {"dissociative attachment": "e⁻ + RuHCl2 → RuHCl⁻ + Cl", "eV": {"ωB97M-V": 1.45, "PBE0-D3(BJ)": 1.78, "r²SCAN-D4": 2.0, "B2GP-PLYP-D3(BJ)": 1.55, "CCSD(T)": 1.55}, "agreement": "They agree on its sign, and span 0.55 eV (38% of ωB97M-V's).", "of_which_eV": {"zero-point": -0.09, "spin–orbit": -0.07}, "dissociation_energy_of_RuHCl2⁻_into_these_in_ωB97M-V_eV": 4.15}, {"dissociative attachment": "e⁻ + RuHCl2 → RuHCl + Cl⁻", "eV": {"ωB97M-V": 0.22, "PBE0-D3(BJ)": 0.36, "r²SCAN-D4": 0.53, "B2GP-PLYP-D3(BJ)": 0.33, "CCSD(T)": 0.29}, "agreement": "They agree on its sign, and span 0.31 eV (141% of ωB97M-V's).", "of_which_eV": {"zero-point": -0.08, "spin–orbit": -0.02}, "dissociation_energy_of_RuHCl2⁻_into_these_in_ωB97M-V_eV": 2.92}, {"ion pair": "e⁻ + RuHCl2 → RuHCl⁺ + Cl⁻ + e⁻", "eV": {"ωB97M-V": 8.7, "PBE0-D3(BJ)": 8.8, "r²SCAN-D4": 8.88, "B2GP-PLYP-D3(BJ)": 8.77, "CCSD(T)": 8.79}, "agreement": "They agree on its sign, and span 0.18 eV (2% of ωB97M-V's).", "of_which_eV": {"zero-point": -0.03, "spin–orbit": 0.0}}]}], "notes": ["In ωB97M-V the lowest dissociative ionisation here is e⁻ + RuHCl2 → RuCl2⁺ + H + 2 e⁻, at 12.02 eV. It's the lowest in the other methods too.", "In ωB97M-V the lowest dissociative attachment here is e⁻ + RuHCl2 → RuCl2⁻ + H, at -0.49 eV. It's the lowest in the other methods too."]}, "structures": [{"species": "RuHCl2", "spin": "quartet", "⟨S²⟩_in_ωB97M-V": 3.77, "spins_relaxed": ["doublet", "quartet"], "in_ωB97X-D3(BJ)": {"parts": [{"part": "Ru", "count": 1, "Hirshfeld_charge_e": 0.49, "Hirshfeld_spin": 2.52}, {"part": "H", "count": 1, "distances_Å": {"Ru–H": 1.546}, "Hirshfeld_charge_e": -0.03, "Hirshfeld_spin": -0.02}, {"part": "Cl", "count": 2, "distances_Å": {"Ru–Cl": 2.21}, "Hirshfeld_charge_e": -0.23, "Hirshfeld_spin": 0.25}], "angles_degrees": {"Cl–Ru–Cl": [171], "Cl–Ru–H": [94]}, "zero_point_energy_eV": 0.237, "harmonic_wavenumbers_cm⁻¹": "90 96 382 435 588 2236", "atoms_Å": "Ru 0.000 0.000 0.000; H 0.409 -1.464 0.281; Cl -2.140 -0.342 0.434; Cl 2.053 0.654 -0.488"}}, {"species": "RuHCl2⁺", "spin": "triplet", "⟨S²⟩_in_ωB97M-V": 2.01, "spins_relaxed": ["singlet", "triplet", "quintet"], "electronic_energies_of_other_low_spins_over_this_one_eV": {"singlet": {"ωB97M-V": 0.28, "PBE0-D3(BJ)": 0.28, "r²SCAN-D4": 0.3, "B2GP-PLYP-D3(BJ)": 0.25, "note": "This is a mixture of spins (⟨S²⟩ is 1.01 in ωB97M-V), so the pure singlet's gap may differ much. It's probably about twice as large."}, "quintet": {"ωB97M-V": 0.33, "PBE0-D3(BJ)": 0.19, "r²SCAN-D4": 0.18, "B2GP-PLYP-D3(BJ)": 0.31}}, "starts_relaxed": {"by the learned potential": 57, "by DFT": 23}, "in_ωB97X-D3(BJ)": {"parts": [{"part": "Ru", "count": 1, "Hirshfeld_charge_e": 0.76, "Hirshfeld_spin": 1.5}, {"part": "H", "count": 1, "distances_Å": {"Ru–H": 1.535}, "Hirshfeld_charge_e": 0.04, "Hirshfeld_spin": -0.02}, {"part": "Cl", "count": 2, "distances_Å": {"Ru–Cl": 2.093}, "Hirshfeld_charge_e": 0.1, "Hirshfeld_spin": 0.26}], "angles_degrees": {"Cl–Ru–Cl": [114], "Cl–Ru–H": [91]}, "zero_point_energy_eV": 0.275, "harmonic_wavenumbers_cm⁻¹": "109 420 494 496 641 2273", "atoms_Å": "Ru 0.000 0.000 0.000; H 0.315 -1.460 0.353; Cl -1.517 0.071 1.441; Cl 1.865 0.630 0.712"}}, {"species": "RuHCl2⁻", "spin": "triplet", "⟨S²⟩_in_ωB97M-V": 2.01, "spins_relaxed": ["singlet", "triplet", "quintet"], "electronic_energies_of_other_low_spins_over_this_one_eV": {"singlet": {"ωB97M-V": 0.34, "PBE0-D3(BJ)": 0.33, "r²SCAN-D4": 0.32, "B2GP-PLYP-D3(BJ)": 0.37, "note": "This is a mixture of spins (⟨S²⟩ is 0.98 in ωB97M-V), so the pure singlet's gap may differ much. It's probably about twice as large."}}, "starts_relaxed": {"by the learned potential": 57, "by DFT": 23}, "in_ωB97X-D3(BJ)": {"parts": [{"part": "Ru", "count": 1, "Hirshfeld_charge_e": 0.07, "Hirshfeld_spin": 1.85}, {"part": "H", "count": 1, "distances_Å": {"Ru–H": 1.557}, "Hirshfeld_charge_e": -0.13, "Hirshfeld_spin": -0.02}, {"part": "Cl", "count": 2, "distances_Å": {"Ru–Cl": 2.319}, "Hirshfeld_charge_e": -0.47, "Hirshfeld_spin": 0.09}], "angles_degrees": {"Cl–Ru–Cl": [169], "Cl–Ru–H": [92, 99]}, "zero_point_energy_eV": 0.217, "harmonic_wavenumbers_cm⁻¹": "106 109 288 336 527 2134", "atoms_Å": "Ru 0.000 0.000 0.000; H 0.544 -1.251 0.751; Cl -2.270 -0.331 0.338; Cl 2.141 0.701 -0.564"}}], "notes_on_the_results": {"doubts": ["The methods disagree on the spin of RuHCl: the triplet is lower in ωB97M-V, by up to 0.05 eV. The relaxed RuHCl is taken as the quintet in every method."]}, "run_times": ["ωB97X-D3(BJ) relaxations of a neutral species, with its vibrations, and its single points in four functionals and with spin–orbit coupling, and its ions at that structure, its Hartree–Fock orbitals and its dipole in small fields, in PySCF, 5 runs (1 to 4 atoms): 6 to 477 s each on 4 vCPUs (AMD EPYC, Intel Xeon).", "CCSD(T) in a quadruple-zeta basis, in PySCF, 15 runs (3 to 4 atoms): 87 to 670 s each on 8 vCPUs (AMD EPYC, Intel Xeon).", "search over the ions' shapes, conformers and spins, with the learned potential OrbMol-v2, 3 runs (3 to 4 atoms): 19 to 27 s each on 4 vCPUs (AMD EPYC, Intel Xeon).", "ωB97X-D3(BJ) relaxations of a cation, with its vibrations, and its single points in four functionals and with spin–orbit coupling, in PySCF, 5 runs (1 to 4 atoms): 4 to 776 s each on 4 vCPUs (AMD EPYC, Intel Xeon).", "ωB97X-D3(BJ) relaxations of an anion, with its vibrations, and its single points in four functionals and with spin–orbit coupling, in PySCF, 5 runs (1 to 4 atoms): 4 to 978 s each on 4 vCPUs (AMD EPYC, Intel Xeon).", "CCSD(T) in a quadruple-zeta basis, in PySCF, 6 runs (1 atoms): 4 to 10 s each on 4 vCPUs (AMD EPYC).", "search over shapes, conformers and spins, with the learned potential OrbMol-v2 (3 atoms): 14 s on 4 vCPUs (AMD EPYC)."]}